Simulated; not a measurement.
{"formula": "Co3Cu", "space_group": "R-3m", "property": "magnetic ground state among collinear orders", "method": {"name": "r²SCAN", "program": "dft", "known_error": "On metals of V to Ni other than oxides and halides in our tests, it told rightly whether a magnet has a net moment or is an antiferromagnet in 82 of 96, made strong magnets' net moments 14% too large on average, and gave moments to 13 of 22 that have no magnetic order. Its competing phases and elements may have used any of our builds. Put on one zero, their energies agreed within 0.13 meV per atom in nine of ten, but about one magnetic run in fifty ended in another state."}, "notes": ["The moments are spins alone, and a site's is that within a sphere whose radius is about 0.4 of its atom's shortest bond.", "A label such as Co1 counts that element's sites, in the structure's order.", "Moments that are too large can reverse the polarisation's sign, as they do in iron.", "r²SCAN puts the magnetic metals Cr, Fe and Co too low in energy beside many of their compounds, so one that has been made can seem unstable, most of all where that element is among its competing phases.", "In our tests r²SCAN made most magnetic metals' net moments too large, a few by over half. A weak moment can be several times too large, and even a large one may not be real."], "caution": "Some of these results are doubtful; see the notes after them.", "values": {"magnetic_order": "ferromagnetic", "kind_of_order_is_decided_in_this_method": true, "net_moment_μB_per_formula_unit": 5.41, "magnetisation_T": 1.44, "site_moments_μB": {"Co1": 1.91, "Co2": 1.92}, "spin_polarisation_at_fermi_level_percent": -62, "list_of_orders": [{"order": "parallel spins", "energy_meV_per_magnetic_atom": 0}, {"order": "spins opposed in none of the Co1–Co2 pairs at 2.47 Å and all of the Co2–Co2 pairs at 4.45 Å", "energy_meV_per_magnetic_atom": 5.1}, {"order": "spins opposed in half of the Co1–Co2 pairs at 2.47 Å and all of the Co2–Co2 pairs at 4.45 Å", "energy_meV_per_magnetic_atom": 126}, {"order": "spins opposed in all of the Co1–Co2 pairs at 2.47 Å and none of the Co2–Co2 pairs at 4.45 Å", "energy_meV_per_magnetic_atom": 216}]}, "structure": {"cell": {"a": 2.478, "c": 24.714}, "sites": [["Co", "3a", 0, 0, 0], ["Co", "6c", 0, 0, 0.252], ["Cu", "3b", 0, 0, 0.5]], "relaxed_in": "r²SCAN", "starting_structure": "a calculated one from the Alexandria database"}, "ground_state": {"method": "r²SCAN", "program": "dft", "energy_above_hull_meV_per_atom": 71}, "notes_on_the_results": {"notes": ["By their coarse meshes of k-points, the list's energies can be several meV off.", "The polarisation is averaged over about 0.1 eV, and is negative since it favours the minority spin.", "This is the lowest state found from 11 collinear starts. The list's distances and energies, per Co, are from rougher runs with fewer k-points, on the structure relaxed from parallel spins. With the two compared states relaxed and with the full k-points, the best other state lies 7.9 meV per Co higher. The list leaves out further states, from +175 up."]}}